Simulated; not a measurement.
{"formula": "Ag3MoO3F3", "space_group": "R3", "property": "Seebeck coefficient against doping and temperature", "of": {"carriers": "holes"}, "method": {"name": "Boltzmann equation at a constant relaxation time, on HSE06's bands with spin–orbit coupling, as our own script fitted them to its levels and r²SCAN's", "program": "The DFT code and BoltzTraP2 26.3.1", "known_error": "In our only tests with gaps over 1 eV in r²SCAN, on three oxides and TiCoSb, whose gaps reach 2.2 eV, it fell short of all 14 measured coefficients, typically by a third."}, "notes": ["BoltzTraP2 interpolated the bands from 283 k-points that symmetry leaves distinct, and misses further points near the edges by about 1 meV.", "Each mass is that of one parabolic band with as many holes and the same conductivity or Seebeck coefficient.", "While one sign of carrier conducts, the coefficient depends on how the relaxation time changes with energy, and not on its length. The second set of values has scattering in proportion to the density of states, which in doped crystals missed measurements by more, nearly always falling short, and sometimes had the wrong sign.", "Doping only moves the Fermi level in the static crystal's bands, which is crude at 10²¹ per cm³. Phonon drag and polarons are left out, and whether the crystal can be so doped or so heated isn't calculated.", "The remaining notes are on the crystal's structure and ground state.", "r²SCAN puts Cu's and Ag's filled d levels too high, so such a compound's gap is typically 0.8 to 1.5 eV too narrow, and can close."], "caution": "Some of these results are doubtful; see the notes after them.", "structure": {"cell": {"a": 5.918, "c": 13.725}, "sites": [["Ag", "3a", 0, 0, 0], ["Ag", "3a", 0, 0, 0.2258], ["Ag", "3a", 0, 0, 0.4858], ["Mo", "3a", 0, 0, 0.7522], ["O", "9b", 0.0285, 0.2842, 0.8062], ["F", "9b", 0.0928, 0.6929, 0.313]], "relaxed_in": "r²SCAN", "starting_structure": "a calculated one from the Open Quantum Materials Database"}, "values": {"net_doping_per_cm3": [1e+18, 1e+19, 1e+20, 1e+21], "seebeck_coefficient_microvolt_per_K": {"300 K": [702, 504, 306, 125], "600 K": [773, 575, 377, 182], "900 K": [806, 607, 409, 211]}, "seebeck_coefficient_with_scattering_by_density_of_states_microvolt_per_K": {"300 K": [671, 472, 274, 77], "600 K": [734, 535, 337, 143], "900 K": [773, 575, 376, 180]}, "seebeck_coefficient_by_axis_microvolt_per_K": {"a": {"300 K": [702, 504, 306, 124], "600 K": [773, 574, 376, 181], "900 K": [804, 606, 407, 209]}, "c": {"300 K": [715, 517, 321, 150], "600 K": [820, 622, 424, 235], "900 K": [880, 682, 484, 290]}}, "conductivity_over_relaxation_time_1e18_per_ohm_m_s": {"300 K": [0.0095, 0.095, 0.95, 8.6], "600 K": [0.0075, 0.075, 0.74, 6.8], "900 K": [0.0058, 0.058, 0.57, 5.3]}, "conductivity_over_relaxation_time_by_axis_1e18_per_ohm_m_s": {"a": {"300 K": [0.014, 0.14, 1.4, 13], "600 K": [0.011, 0.11, 1.1, 10], "900 K": [0.0084, 0.084, 0.84, 7.7]}, "c": {"300 K": [0.00037, 0.0037, 0.037, 0.36], "600 K": [0.00036, 0.0036, 0.036, 0.36], "900 K": [0.00037, 0.0037, 0.037, 0.37]}}, "fermi_level_below_the_valence_band_top_eV": {"300 K": [-0.16, -0.1, -0.04, 0.05], "600 K": [-0.36, -0.25, -0.12, 0.01], "900 K": [-0.59, -0.41, -0.23, -0.04]}, "conductivity_mass_in_electron_masses": {"300 K": [3.0, 3.0, 3.0, 3.3], "600 K": [3.8, 3.8, 3.8, 4.1], "900 K": [4.9, 4.9, 4.9, 5.3]}, "seebeck_mass_in_electron_masses": {"300 K": [5.0, 5.0, 5.0, 4.7], "600 K": [4.4, 4.4, 4.3, 4.1], "900 K": [3.7, 3.7, 3.7, 3.5]}, "highest_power_factor_over_relaxation_time_1e10_W_per_m_K2_s": {"300 K": 14, "600 K": 23, "900 K": 24}, "doping_at_that_power_factor_per_cm3": {"300 K": 6e+20, "600 K": 1e+21, "900 K": 1e+21}, "seebeck_coefficient_at_that_power_factor_microvolt_per_K": {"300 K": 159, "600 K": 182, "900 K": 211}, "gap_of_these_bands_eV": 3.23}, "ground_state": {"method": "r²SCAN", "program": "dft", "energy_above_hull_meV_per_atom": 0, "magnetic_order": "none"}, "notes_on_the_results": {"notes": ["The bands are r²SCAN's, corrected by a fit to HSE06's own levels at 38 k-points. Near the edges the fit misses a point that is left out of it by about 2 meV, on average.", "The bands have a gap of 3.23 eV, against a gap of 2.05 eV in r²SCAN with spin–orbit coupling.", "Within 0.3 eV of their top, the valence bands have maxima at a point near k = (0.63, −0.32, 0.6) (2 valleys, in one spin–orbit branch), at a point near k = (0.64, −0.35, 0.6) (2 valleys, in one spin–orbit branch, 0.09 eV lower), at the zone-boundary point k = (0, 0, 1.5) (one valley, in one spin–orbit branch, 0.29 eV lower) and at the zone-boundary point k = (0.5, 0, 0.5) (3 valleys, in one spin–orbit branch, 0.30 eV lower). Here k is in the reciprocal axes of the conventional cell. Valleys with a barrier of under 15 meV between them count as one. Where the coupling parts the spins, a valley that is named for a point may lie beside it.", "The values without an axis are for grains of all orientations side by side. It can conduct under 5% as well along c as it does at best, so the coefficient there is of little use.", "The highest power factor is sought among the dopings of 10¹⁷ to 10²¹ per cm³ that give the coefficient the carriers' own sign, and leave the Fermi level within 0.5 eV of the gap. At 600 and 900 K it is still rising at one of those limits."]}, "run_times": {"this_property": ["r²SCAN+SOC single point with band energies, 4 runs (10 atoms, 4×4×4 k-mesh): from 10 s (bands at 60 k-points) to 24 s (bands at 119 k-points) on 16 vCPUs (AMD EPYC), summing to 67 s.", "r²SCAN+SOC single point with band energies (10 atoms, 4×4×4 k-mesh, bands at 6 k-points): 14 s on 4 vCPUs (AMD EPYC).", "Gaussian-process model of a hybrid's correction to the bands, 3 runs: 2 to 3 s each on 4 vCPUs (AMD EPYC), summing to 8 s.", "HSE06+SOC single point with band energies, 2 runs (10 atoms, 3×3×3 k-mesh, light settings): 73 s (bands at 14 k-points) and 2.3 min (bands at 18 k-points) on 16 vCPUs (AMD EPYC).", "BoltzTraP2, band interpolation and Boltzmann transport (10 atoms, 22 bands, 283 irreducible k-points): 12 s on 4 vCPUs (AMD EPYC).", "BoltzTraP2, band interpolation and search for valleys (10 atoms, 22 bands, 283 irreducible k-points): 4 s on 4 vCPUs (AMD EPYC).", "Together these used 77 vCPU-minutes."]}}